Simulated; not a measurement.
{"formula": "PrBO3", "space_group": "Pnma", "property": "point defect", "of": {"defect": "Si on B's site"}, "method": {"name": "DD-RSH-CAM supercell at one k-point, with the atoms held where r²SCAN left them after a search in PBEsol, and corrected for its size", "program": "VASP 6.6.1, with our DFT code for the band gap and the permittivities, and pydefect 0.10.1 for the correction", "known_error": "Seventeen donors' levels were 0.19 eV from measured ones on average, but the six deeper than 0.1 eV were 0.4 off and the worst 1.7."}, "notes": ["Charges from +1 to −1 were calculated, in a supercell of 80 atoms whose images lie 10.1 Å apart. There, at one mean-value k-point, away from Γ, VASP relaxed eleven defect structures with PBEsol, and then, with r²SCAN, the best at each charge that the defect held. A relaxation stops, often at its first step in the second functional, once it is predicted to gain under 4 meV more in the first or 8 meV in the second, and that gain is counted. One that runs out of steps may have up to 50 meV left. The size correction (after Kumagai and Oba) uses a static permittivity of 11.2 to 14.6 by axis.", "Only the nearest neighbours are listed, so longer bonds may be left out.", "In our tests on nine oxides of Zn, Cd or main-group metals, DD-RSH-CAM's gap was always wider than the measured one, by 0.7 eV on average. So this gap may be too wide, and levels may lie nearer one edge or both than is given.", "The remaining notes are on the crystal's structure and ground state.", "Pr is calculated as trivalent, with its 4f electrons held in the core, so their moment and levels are left out. Its PAW file is pslibrary's, regenerated with an added f projector that was set by agreement with VASP.", "Pr's filled 4f level can really lie above the anions' bands, and narrow the gap greatly.", "The gap in r²SCAN is usually too narrow, unless a real 4f level lies inside it."], "caution": "Some of these results are doubtful; see the notes after them.", "values": {"host_band_gap_eV": 8.03, "stable_charges": [1, -1], "further_charges_may_be_stable": true, "transition_levels": [{"charges": "+1/-1", "above_valence_band_eV": 4.97, "below_conduction_band_eV": 3.06}]}, "structure": {"cell": {"a": 5.799, "b": 5.074, "c": 8.178}, "sites": [["Pr", "4c", 0.2428, 0.25, 0.0846], ["B", "4c", 0.0837, 0.25, 0.7384], ["O", "4c", 0.0992, 0.25, 0.5717], ["O", "8d", 0.0878, 0.0167, 0.8234]], "relaxed_in": "r²SCAN", "starting_structure": "a calculated one from the Materials Project"}, "ground_state": {"method": "r²SCAN", "program": "our DFT code", "energy_above_hull_meV_per_atom": 0, "magnetic_order_without_4f_moments": "none"}, "notes_on_the_results": {"notes": ["VASP then ran DD-RSH-CAM on three of the defect's structures and on the perfect cell, with the atoms held. Those are the states that were stable in r²SCAN or might become so, and the hybrid hasn't tested any other charge. The valence-band top is the perfect cell's highest level, moved by r²SCAN's step from its k-point to the true top, and the gap of 8.0 eV is DD-RSH-CAM's by our DFT code. The 4f electrons of Pr are held in the core, so any band edge, level or trapping that they would bring is left out. DD-RSH-CAM's share of exact exchange falls from 100% at short range to 28% at long range, which is the inverse of the crystal's electronic permittivity, and is half way between at 0.3 Å.", "As the Fermi level rises through the gap, the defect's charge goes from +1 to −1. (+1/−1) lies 4.97 eV above the valence-band top and 3.06 eV below the conduction-band bottom. It takes more than one electron at once, but there the charge 0 lies 0.06 eV higher, so near that a negative U isn't shown.", "Counting from the valence-band top, the study from r²SCAN's energies, in HSE06's gap of 6.3 eV, has (+1/0) at 3.70 eV; (0/−1) at 3.82 eV. That puts (+1/0) 2.65 eV and (0/−1) 2.52 eV below HSE06's conduction-band bottom.", "At a charge of +1, it has 3 O at 1.56 Å, where B had 3 O at 1.37 Å. At a charge of −1, it has 3 O at 1.63 Å, where B had 3 O at 1.37 Å, and lies 0.5 Å off the site.", "At a charge of 0, DD-RSH-CAM leaves a force of 0.8 eV/Å, net of any in the perfect cell, on an atom of a localised state that misses being stable by 0.06 eV, so that state might gain up to some tenths of an eV by relaxing.", "The remaining notes are on the crystal's structure and ground state.", "Only estimates put some other structures of this formula higher, so one may still be lower. They rest on stored DFT results in VASP's r²SCAN, shifted by a fit to the scale of our DFT code's r²SCAN. Only the shift depends on structures that a learned potential relaxed."]}, "run_times": {"this_property": ["Our DFT code, r²SCAN DFPT permittivity and Born charges with their ground state (20 atoms, 36 k-points, 144-point k-mesh for the field's response in a reduced basis): 95 s on 16 vCPUs (AMD EPYC).", "Our DFT code, RPA@r²SCAN dielectric matrix at one q-point with its ground state (20 atoms, 2 k-points, 1,004 empty bands, 150 eV screening cutoff): 21 s on 16 vCPUs (Intel Xeon).", "Our DFT code, DD-RSH-CAM single point (20 atoms, 24 k-points): 27 s on 16 vCPUs (AMD EPYC).", "Our DFT code, DD-RSH-CAM's screened stand-in single point with band energies (20 atoms, 24 k-points, bands at 1 k-point): 48 s on 16 vCPUs (Intel Xeon).", "Our DFT code, r²SCAN single point (20 atoms, 36 k-points): 9 s on 4 vCPUs (AMD EPYC).", "Our DFT code, HSE06 single point with band energies (20 atoms, 24 k-points, bands at 1 k-point): 40 s on 16 vCPUs (AMD EPYC).", "Our DFT code, r²SCAN single point with band energies (20 atoms, 90 k-points, bands at 4 k-points): 12 s on 4 vCPUs (AMD EPYC).", "Our DFT code, r²SCAN DFPT Γ-point phonons, permittivity and Born charges with their ground state (20 atoms, 36 k-points, 144-point k-mesh for the field's response in a reduced basis): 3.3 min on 16 vCPUs (AMD EPYC).", "pydefect, finite-size charge corrections, 12 runs: 2 to 5 s each on 4 vCPUs, summing to 33 s.", "Its runs, timed or not, include those on the perfect crystal, and the semilocal search for the defect's structures."]}}